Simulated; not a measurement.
{"property": "XPS core-level shifts at a defect", "host": "α-quartz SiO₂", "formula": "SiO2", "space_group": "P3_221", "defect": "B on a site of Si next to Hf on a site of Si", "symbol": "B_Si–Hf_Si(-1)", "charge": -1, "series": ["Core-level shifts of B in α-quartz SiO₂", "Core-level shifts of Hf in α-quartz SiO₂", "Core-level shifts of the host's atoms around a guest on a site of Si next to Hf on a site of Si in α-quartz SiO₂"], "method": "Every value is calculated by DFT, and not measured, in the plane-wave PAW program VASP 6.6.1. The cell has 144 sites, on a lattice from r²SCAN in our DFT code, with one mean-value k-point, a cutoff of 410 eV and the PAW files B_GW, Hf_sv_GW, O and Si_GW. The start is the lowest state of this charge in an earlier search of many sites, shapes and spins, in r²SCAN and HSE06. Its relaxation is in the meta-GGA r²SCAN, as a closed shell. That state's bonds, charges and core levels are used to choose at most three atoms, within 5.5 Å of the defect. On that structure, r²SCAN, the screened hybrid HSE06 and the GGA PBEsol give each one's binding energy as the difference of two total energies (ΔSCF), without and with a whole core hole. Its electron leaves the cell, the valence electrons relax, and the atoms and the other core electrons are held. The hole has no spin, and there is no spin–orbit coupling. Such an energy holds a constant of the PAW file, so only its shift is given, from a reference in the same supercell. Our own code aligns each cell with the perfect one by its far atoms' core levels, and takes out the potential of a charged defect's images, as Kumagai and Oba's point charges (Phys. Rev. B 89, 195205) in the crystal's calculated static permittivity. Bader charges are from critic2, with the smooth valence density summed in the whole density's basins, so they can differ from all-electron ones. The warm-ups start from neutral atoms' density, which in a charged cell draws a harmless warning from VASP's mixer (BRMIX).", "definitions": "A positive shift is to a higher binding energy. It's that between two peaks of one sample, with one Fermi level, in the limit of few defects. A defect that moves the Fermi level also moves all the peaks together, which isn't counted. A charged defect's own potential is counted, with no screening by free carriers or by a nearby defect of the other sign. The initial-state part is from the Kohn–Sham core level in the ground state, and the screening part is the rest, which is negative where the electrons screen the hole better than at the reference. The final state is the one that an SCF with a closed shell reached, and there are no satellites, widths or intensities. Few atoms lie beside a dilute defect, so a shift doesn't show that its peak could be seen. A small v is a vacancy.", "lab_check": "This method missed its lab check, whose mark was a mean miss of 25%. On 36 shifts of a host's atom with one or two known bonds changed, r²SCAN's mean miss was 0.63 eV, or 56% of the measured shifts' mean size (59% in HSE06 and 52% in PBEsol). Of the 34 that were measured at 0.3 eV or more, it gave 33 the right sign and 1 almost no shift, but it gave the smaller shift of Si–H in silicon the wrong sign. All are lines of O, C, Si, Ge or As, so no metal's line was checked, and none was measured at a lone defect in a bulk crystal. They are of the same bond at a surface, at an interface or in a film, where its strain, screening and charge differ. Our shift was too large in 13 of the 14 where our defect was charged (mostly O–H), and too small in 15 of the 22 where it was neutral. On 6 shifts between two forms of a guest, mostly in heavily doped or implanted samples, r²SCAN's mean miss was 2.55 eV (89%), with every sign right. Most of that miss is from two shifts in SiO₂ between forms of opposite charge, which it made about 2.5 times too large.", "known_error": "In our tests in r²SCAN, a cell about twice as large moved 35 shifts at 16 charged defects by a mean 0.02 eV (1.5% of their mean size) and at most 0.08, and 12 shifts at 6 neutral ones by a mean 0.04 eV (6%) and at most 0.15, at a deep defect in silicon. A cutoff of 600 eV with harder PAW files for the light elements moved 20 shifts by a mean 0.01 eV (0.7%). Like atoms' core levels in the perfect cells differ by up to 0.04 eV, and mostly by under 0.01, so a shift of under 0.1 eV means little. Searching 61 defects again, with three times the random moves, found a lower state at 7 of their 183 stable charges (4%).", "notes": ["In our test on one pair of gas molecules, the frozen core of this PAW file for B made the B 1s shift 7% larger than all-electron ΔSCF's in PySCF.", "In our tests on a few gas molecules, this PAW file for Hf, with its frozen core, made Hf 4f shifts from the HfO₂ molecule's line about 0.3 eV (19%) larger than all-electron ΔSCF's in PySCF."], "lines": [{"line": "B 1s", "atom": "B1", "which": "the defect's own B", "neighbours_in_r²SCAN": "4 O at 1.46 to 1.49 Å", "Bader_charge_in_r²SCAN_e": 2.41, "against": "the line of B_Si(-1) in the same crystal", "shift_eV": {"r²SCAN": -0.39, "HSE06": -0.4, "PBEsol": -0.37}, "agreement_between_methods": "The three methods agree on the sign. They span 0.03 eV, or 8% of their mean size.", "parts_in_r²SCAN_eV": {"initial_state": -0.23, "screening": -0.16}, "alignment_and_images_included_in_r²SCAN_eV": 0.08, "reference_sites_in_r²SCAN": [{"neighbours": "4 O at 1.47 to 1.48 Å", "Bader_charge_e": 2.43}]}, {"line": "Hf 4f", "atom": "Hf2", "which": "the defect's own Hf", "neighbours_in_r²SCAN": "4 O at 1.89 to 1.95 Å", "Bader_charge_in_r²SCAN_e": 2.57, "against": "the line of Hf_Si(0) in the same crystal", "shift_eV": {"r²SCAN": -1.17, "HSE06": -1.17, "PBEsol": -1.15}, "agreement_between_methods": "The three methods agree on the sign. They span 0.02 eV, or 2% of their mean size.", "parts_in_r²SCAN_eV": {"initial_state": -1.13, "screening": -0.04}, "alignment_and_images_included_in_r²SCAN_eV": -0.77, "reference_sites_in_r²SCAN": [{"neighbours": "4 O at 1.92 to 1.93 Å", "Bader_charge_e": 2.58}]}, {"line": "O 1s", "atom": "O3", "which": "the O whose bonds the defect changes most, or one of several such, which is on or near a site of its own, 1.5 Å from the nearest part of the defect", "neighbours_in_r²SCAN": "1 B at 1.46 Å and 1 Hf at 1.89 Å", "Bader_charge_in_r²SCAN_e": -1.38, "against": "the line of O in the perfect crystal", "shift_eV": {"r²SCAN": -3.0, "HSE06": -3.0, "PBEsol": -2.87}, "agreement_between_methods": "The three methods agree on the sign. They span 0.13 eV, or 4% of their mean size.", "parts_in_r²SCAN_eV": {"initial_state": -2.23, "screening": -0.77}, "alignment_and_images_included_in_r²SCAN_eV": -0.72, "reference_sites_in_r²SCAN": [{"neighbours": "2 Si at 1.61 to 1.62 Å", "Bader_charge_e": -1.62}]}], "structure_in_r²SCAN": {"shape": "One B lies on a 4-fold site of Si, with 4 O at 1.46 to 1.49 Å. One Hf lies 0.30 Å from a 4-fold site of Si, with 4 O at 1.89 to 1.95 Å. Those two atoms are 3.06 Å apart.", "largest_force_eV_per_Å": 0.02, "triplet_above_the_closed_shell_at_this_structure_and_k_point_eV": 6.3, "nearest_and_most_shifted_atoms": {"columns": "atom, x, y and z (Å from the defect's middle), Bader charge (e), and initial-state shift (eV; B 1s, Hf 4f, O 1s and Si 2p) from its own site in the perfect crystal, or for one of the defect's own atoms from its reference", "rows": ["B1 -0.441 1.161 0.892 +2.41 -0.23", "Hf2 0.441 -1.160 -0.891 +2.57 -1.13", "O3 -0.659 0.195 -0.176 -1.38 -2.23", "O4 -1.185 0.745 2.087 -1.60 -1.99", "O5 -0.875 2.475 0.393 -1.60 -1.96", "O6 1.003 1.185 1.259 -1.60 -1.90", "O7 1.653 -1.916 0.425 -1.45 -1.28", "O8 -0.617 -2.583 -1.699 -1.46 -1.23", "O9 1.614 -0.592 -2.340 -1.45 -1.28", "Si10 -1.713 2.948 -0.880 +3.22 -1.14", "Si11 -2.685 0.828 2.586 +3.22 -1.23", "Si12 1.950 0.778 2.475 +3.22 -1.13", "Si13 2.163 0.795 -2.907 +3.22 -1.01", "Si14 -0.439 -3.646 -2.884 +3.22 -0.84", "O15 -3.710 1.283 1.407 -1.62 -0.88", "Si16 2.202 -3.333 0.902 +3.22 -0.93"]}, "references": {"B_Si(-1)": "One B lies on a 4-fold site of Si, with 4 O at 1.47 to 1.48 Å.", "Hf_Si(0)": "One Hf lies on a 4-fold site of Si, with 4 O at 1.92 to 1.93 Å."}, "primitive_cell_Å": ["4.9192 0.0000 0.0000", "-2.4596 4.2602 0.0000", "0.0000 0.0000 5.4160"], "supercell_matrix": [[-2, 1, 0], [-2, -3, 0], [2, 1, 2]], "nearest_image_Å": 13}, "run_times": ["r²SCAN relaxation in VASP, with core levels and a triplet's single point (144 atoms): 649 s on 16 vCPUs (AMD EPYC).", "r²SCAN relaxation of the perfect cell in VASP, with core levels and Bader charges (144 atoms): 271 s on 16 vCPUs (Intel Xeon).", "r²SCAN relaxation in VASP, with core levels, a triplet's single point and Bader charges, 2 runs (144 atoms): 820 to 1,064 s each on 16 vCPUs (AMD EPYC).", "r²SCAN single point in VASP, and its Bader charges in critic2, 4 runs (144 atoms): 177 to 223 s each on 16 vCPUs (AMD EPYC).", "r²SCAN single points without a core hole and with each, in VASP, from a semilocal warm-up, 4 runs (144 atoms): 248 to 1,631 s each on 16 vCPUs (AMD EPYC).", "HSE06 single point without a core hole, in VASP, from a semilocal warm-up, 4 runs (144 atoms): 608 to 777 s each on 16 vCPUs (AMD EPYC, Intel Xeon).", "HSE06 single point with a core hole, in VASP, from a semilocal warm-up, 6 runs (144 atoms): 737 to 1,044 s each on 16 vCPUs (AMD EPYC, Intel Xeon).", "PBEsol single points without a core hole and with each, in VASP, from a semilocal warm-up, 4 runs (144 atoms): 157 to 330 s each on 16 vCPUs (AMD EPYC).", "PBEsol single point without a core hole, in VASP, from a semilocal warm-up (144 atoms): 74 s on 16 vCPUs (Intel Xeon)."]}